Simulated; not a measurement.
{"formula": "Fe2RhGa", "space_group": "F-43m", "property": "relaxed structure and formation energy", "method": {"name": "r²SCAN", "program": "dft", "known_error": "On magnetic metals in our tests, it missed measured formation enthalpies by 0.08 eV per atom and volumes by 2% on average. Its competing phases and elements may have used any of our builds. Put on one zero, their energies agreed within 0.13 meV per atom in nine of ten, but about one magnetic run in fifty ended in another state."}, "notes": ["A learned potential took the relaxation's first steps, and DFT finished it. No distortion of lower symmetry was looked for, except any that an order of spins or orbitals brings, so the crystal may be unstable against one.", "The hull is built from a list of measured and predicted phases of these elements, in the same method. Most of those were relaxed by a learned potential and then loosely by DFT, which in a few left the potential's cell as it was.", "In our tests the cohesive energies of 22 transition metals missed by 0.4 eV per atom on average, and a compound carries its elements' errors in proportion.", "The states at the Fermi level are averaged over about 0.1 eV.", "A label such as Fe1 counts that element's sites, in the structure's order.", "The formation energy is relative to ferromagnetic bcc Fe, fcc Rh and α-Ga.", "Our list of phases has no other structure of this formula, so none was compared.", "r²SCAN puts the magnetic metals Cr, Fe and Co too low in energy beside many of their compounds, so one that has been made can seem unstable, most of all where that element is among its competing phases. In our tests, the formation energies of CoSb, Co₂P, Zr₂Co, HfCo₂, FeGe, FeSi and Cr₃Si lay about 0.1 to 0.2 eV per atom above measured ones, but those of Pt's alloys with Cr or Fe (CrPt₃, FePt, FePt₃ and Fe₃Pt) lay about as far below.", "r²SCAN can give a metal moments that are too large, or that the real one lacks, and can choose the wrong order."], "structure": {"cell": {"a": 5.888}, "sites": [["Fe", "4a", 0, 0, 0], ["Fe", "4c", 0.25, 0.25, 0.25], ["Rh", "4b", 0.5, 0.5, 0.5], ["Ga", "4d", 0.75, 0.75, 0.75]], "relaxed_in": "r²SCAN", "before_relaxation": {"source": "a calculated one from the Open Quantum Materials Database", "space_group": "F-43m", "cell": {"a": 5.905}, "sites": [["Fe", "4a", 0, 0, 0], ["Fe", "4c", 0.25, 0.25, 0.25], ["Rh", "4b", 0.5, 0.5, 0.5], ["Ga", "4d", 0.75, 0.75, 0.75]]}}, "values": {"formation_energy_eV_per_atom": -0.291, "energy_above_hull_meV_per_atom": 73, "cohesive_energy_eV_per_atom": 4.69, "band_gap_eV": 0.0, "states_at_fermi_level_per_eV_per_atom": 0.76, "unenhanced_sommerfeld_coefficient_mJ_per_K2_per_mol_of_atoms": 1.78, "density_g_per_cm3": 9.25, "volume_Å3_per_atom": 12.76, "magnetic_order": "ferromagnetic", "kind_of_order_is_decided_in_this_method": true, "net_moment_μB_per_formula_unit": 5.59, "dimensions_of_bonding": 3, "is_polar": false, "nearest_neighbours_Å": {"Fe–Fe": 2.55, "Fe–Ga": 2.55, "Fe–Rh": 2.55}, "neighbours": {"Fe1": "4 Fe at 2.55 Å, 4 Ga at 2.55 Å and 6 Rh at 2.94 Å", "Fe2": "4 Fe at 2.55 Å, 4 Rh at 2.55 Å and 6 Ga at 2.94 Å", "Rh": "10 Fe (4 at 2.55 and 6 at 2.94 Å) and 4 Ga at 2.55 Å", "Ga": "10 Fe (4 at 2.55 and 6 at 2.94 Å) and 4 Rh at 2.55 Å"}, "lowest_mixture_of_other_formulas": [{"formula": "RhGa", "space_group": "Pm-3m", "share_of_atoms": 0.5, "formation_energy_eV_per_atom": -0.727, "structure_is_from": "the Materials Project"}, {"formula": "Fe", "share_of_atoms": 0.5}], "energy_above_that_mixture_meV_per_atom": 73}, "run_times": {"relaxation_and_ground_state": ["The learned potential PET-OMat, first guess at the structure, which DFT may not use (4 atoms): 10 s on 4 vCPUs (AMD EPYC).", "r²SCAN single point, 12 runs: from 5 s (4 atoms, 9×9×9 k-mesh, light settings) to 37 s (8 atoms, 864 k-points, spin-polarised) on 4 vCPUs (AMD EPYC), summing to 2.7 min.", "r²SCAN single point, 2 runs (16 atoms, spin-polarised): 13 s (216 k-points, light settings) and 17 s (500 k-points) on 16 vCPUs (AMD EPYC).", "r²SCAN relaxation (4 atoms, 9×9×9 k-mesh, spin-polarised, 5 steps): 15 s on 4 vCPUs (AMD EPYC).", "r²SCAN relaxation, 4 runs (spin-polarised): from 7 s (8 atoms, 392 k-points, 5 steps) to 19 s (16 atoms, 256 k-points, 4 steps) on 16 vCPUs (AMD EPYC), summing to 49 s.", "r²SCAN single point with band energies (4 atoms, 16×16×16 k-mesh, bands at 145 k-points, spin-polarised): 27 s on 4 vCPUs (AMD EPYC).", "Together these used 35 vCPU-minutes."]}}